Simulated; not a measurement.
{"formula": "GdVO4", "space_group": "I4_1/amd", "property": "Raman spectrum", "method": {"name": "harmonic modes at Γ, from force constants by displacements in r²SCAN, and Raman tensors by perturbation theory in PBEsol, with Placzek's formula for a powder's areas at 532 nm and 300 K, off resonance", "program": "The DFT code, with our own scripts for the modes, their symmetries and their areas", "known_error": "In our tests on 11 magnets with a gap, ten of them with a U, half of 62 measured Raman lines were met within 1.2%, and nine in ten within 3.8%."}, "notes": ["Strongest means of largest area. Widths aren't calculated, and a narrow line may stand taller.", "At third order the DFT code takes a magnet only in a GGA without a U, whose gap is usually far too narrow, and the response may then be several times too large. So the lines' areas, the permittivity and any longitudinal frequency are unsettled, and nothing that rests on them counts as a value.", "Scattering by magnons is left out.", "The remaining notes are on the crystal's structure and ground state.", "In a wide-gap oxide of Ti, V, Nb, Ta, Mo or W, the gap in r²SCAN is typically 0 to 15% below the measured edge of absorption, by our tests.", "r²SCAN can choose the wrong magnetic order, or give one to a crystal that really has none."], "caution": "Some of these results are doubtful; see the notes after them.", "values": {"lines_allowed_by_symmetry": 12, "strongest_line_cm-1": null, "strongest_line_percent_of_area": null, "strongest_line_efficiency_1e-9_per_cm_per_sr": null, "total_efficiency_1e-9_per_cm_per_sr": null, "lines": [{"frequency_cm-1": 122, "symmetry": "B1g", "area_percent_of_strongest": null, "kinetic_energy_and_motion": "Gd 93%"}, {"frequency_cm-1": 155, "symmetry": "Eg", "area_percent_of_strongest": null, "kinetic_energy_and_motion": "O 73%"}, {"frequency_cm-1": 239, "symmetry": "Eg", "area_percent_of_strongest": null, "kinetic_energy_and_motion": "O 60%, V 29%; stretches Gd–O"}, {"frequency_cm-1": 266, "symmetry": "B2g", "area_percent_of_strongest": null, "kinetic_energy_and_motion": "O 100%; bends VO₄ groups"}, {"frequency_cm-1": 381, "symmetry": "A1g", "area_percent_of_strongest": null, "kinetic_energy_and_motion": "O 100%; bends VO₄ groups"}, {"frequency_cm-1": 480, "symmetry": "B1g", "area_percent_of_strongest": null, "kinetic_energy_and_motion": "O 78%, V 22%; bends VO₄ groups"}, {"frequency_cm-1": 820, "symmetry": "B1g", "area_percent_of_strongest": null, "kinetic_energy_and_motion": "O 67%, V 33%; stretches V–O antisymmetrically"}, {"frequency_cm-1": 833, "symmetry": "Eg", "area_percent_of_strongest": null, "kinetic_energy_and_motion": "O 69%, V 31%; stretches V–O antisymmetrically"}, {"frequency_cm-1": 905, "symmetry": "A1g", "area_percent_of_strongest": null, "kinetic_energy_and_motion": "O 100%; stretches V–O symmetrically"}], "other_lines_cm-1": [114, 251, 384], "optical_modes_by_where_symmetry_allows_them": {"Raman": "2A1g + 4B1g + B2g + 5Eg", "infrared": "3A2u + 4Eu", "neither Raman nor infrared": "A1u + A2g + B1u + 2B2u"}, "mean_electronic_permittivity_in_PBEsol": null}, "structure": {"origin_choice": 2, "cell": {"a": 7.215, "c": 6.34}, "sites": [["Gd", "4a", 0, 0.75, 0.125], ["V", "4b", 0, 0.25, 0.375], ["O", "16h", 0, 0.0677, 0.2032]], "relaxed_in": "r²SCAN", "starting_structure": "a measured one from the Crystallography Open Database"}, "ground_state": {"method": "r²SCAN", "program": "dft", "energy_above_hull_meV_per_atom": 0, "magnetic_order": "antiferromagnetic"}, "notes_on_the_results": {"notes": ["Of the 12 lines, 9 are described in full.", "By the unsettled areas, the line of largest area, at 905 cm⁻¹ and of symmetry A1g, has an efficiency of 489 × 10⁻⁹ per cm and steradian, and 29% of the area of all the lines. Together, they have 1691 in the same unit.", "The line at 381 cm⁻¹ is 81% as strong as the strongest, so a small error could make them change places.", "With a least direct gap of only 2.98 eV in PBEsol, the Raman strengths are rough, and in our test a gap of 1.2 eV gave ZnO the wrong strongest line. They grow fast as a gap narrows, so any error in the gap shows in them, and a laser of 2.33 eV that is near the real gap, or above it, gives other strengths, by resonance.", "A separate calculation of its harmonic spectrum, by frozen waves, found no imaginary mode at its own wavevectors."]}, "run_times": {"this_property": ["r²SCAN finite-difference Γ-point phonons with their ground state (12 atoms, 4×4×4 k-mesh, spin-polarised): 2.1 min on 16 vCPUs (AMD EPYC).", "PBEsol single point, 3 runs (12 atoms, spin-polarised): from 12 s (4×4×4 k-mesh) to 40 s (6×6×6 k-mesh) on 4 vCPUs, summing to 69 s.", "PBEsol DFPT Raman tensors and χ⁽²⁾ with their ground state (12 atoms, 4×4×4 k-mesh, spin-polarised): 3.6 min on 16 vCPUs (AMD EPYC).", "PBEsol single point with band energies, 2 runs (12 atoms, 6×6×6 k-mesh, spin-polarised): 36 s (bands at 60 k-points) and 47 s (bands at 4 k-points) on 4 vCPUs.", "Together these used 1.7 vCPU-hours."]}}